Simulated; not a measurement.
{"formula": "FeNi", "space_group": "P4/mmm", "property": "magnetic ground state among collinear orders", "method": {"name": "r²SCAN", "program": "dft", "known_error": "On metals of V to Ni other than oxides and halides in our tests, it told rightly whether a magnet has a net moment or is an antiferromagnet in 82 of 96, made strong magnets' net moments 14% too large on average, and gave moments to 13 of 22 that have no magnetic order. Its competing phases and elements may have used any of our builds. Put on one zero, their energies agreed within 0.13 meV per atom in nine of ten, but about one magnetic run in fifty ended in another state."}, "notes": ["The moments are spins alone, and a site's is that within a sphere whose radius is about 0.4 of its atom's shortest bond.", "Moments that are too large can reverse the polarisation's sign, as they do in iron.", "In our tests r²SCAN made most magnetic metals' net moments too large, a few by over half. A weak moment can be several times too large, and even a large one may not be real."], "caution": "Some of these results are doubtful; see the notes after them.", "structure": {"cell": {"a": 2.513, "c": 3.533}, "sites": [["Fe", "1a", 0, 0, 0], ["Ni", "1d", 0.5, 0.5, 0.5]], "relaxed_in": "r²SCAN", "starting_structure": "a calculated one from the Materials Project"}, "values": {"magnetic_order": "ferromagnetic", "kind_of_order_is_decided_in_this_method": true, "net_moment_μB_per_formula_unit": 3.53, "magnetisation_T": 1.84, "site_moments_μB": {"Fe": 2.95, "Ni": 0.76}, "spin_polarisation_at_fermi_level_percent": -55, "list_of_orders": [{"order": "parallel spins", "energy_meV_per_magnetic_atom": 0}, {"order": "spins opposed in none of the Fe–Fe pairs at 2.52 Å and half at 3.53 Å", "energy_meV_per_magnetic_atom": 58}, {"order": "spins opposed in 1/4 of the Fe–Fe pairs at 2.52 Å and none at 3.53 Å", "energy_meV_per_magnetic_atom": 106}, {"order": "spins opposed in none of the Fe–Fe pairs at 2.52 Å and all at 3.53 Å", "energy_meV_per_magnetic_atom": 137}, {"order": "spins opposed in all of the Fe–Fe pairs at 2.52 Å and all at 3.53 Å", "energy_meV_per_magnetic_atom": 190}]}, "measured": ["The measured magnetic order is ferromagnetic (quoted by Giannopoulos et al., Scientific Reports, 2018).", "A real order can be non-collinear, or repeat over a longer distance than any of the few arrangements that are calculated.", "Measured on Fe0.5Ni0.5 (alloy, Fm-3m): ordered moment 2.6 μB (for Fe, neutron diffraction and magnetometry).", "Measured on FeNi (alloy, Fm-3m): ordered moment 0.6 μB (for Ni, neutron diffuse scattering).", "Measured on FeNi (alloy, Fm-3m): ordered moment 2.6 μB (for Fe, neutron diffuse scattering).", "Measured on Fe0.5Ni0.5 (alloy, Fm-3m): ordered moment 0.67 μB (for Ni, neutron diffraction and magnetometry).", "Measured on Fe0.5Ni0.5 (alloy, Fm-3m): ordered moment 2.54 μB (single crystal, for Fe, 300 K, disordered, neutron scattering).", "Measured on Ni50Fe50 (fcc, Fm-3m): saturation magnetisation 1.6 T.", "Measured on Fe50Ni50 (Fm-3m): saturation magnetisation 1.6 T (300 K, saturation flux density, quasi-static).", "Measured on Fe0.5Ni0.5 (alloy, Fm-3m): saturation moment per atom 1.56 μB (single crystal, 300 K, disordered, volume magnetization).", "Measured on Fe0.5Ni0.5 (alloy, Fm-3m): saturation moment per atom 1.65 μB (magnetisation)."], "ground_state": {"method": "r²SCAN", "program": "dft", "energy_above_hull_meV_per_atom": 0}, "notes_on_the_results": {"notes": ["By their coarse meshes of k-points, the list's energies can be several meV off.", "The polarisation is averaged over about 0.1 eV, and is negative since it favours the minority spin.", "The crystal's relaxation began in space group Cmmm with 2 atoms in the primitive cell, and ended within 0.03 Å of the higher symmetry of space group P4/mmm.", "This is the lowest state found from 15 collinear starts. The list's distances and energies, per Fe or Ni atom, are from rougher runs with fewer k-points, on the structure relaxed from parallel spins. With the two compared states relaxed and with the full k-points, the best other state of short period (spins opposed in none of the pairs at 2.52 Å and all at 3.53 Å) lies 136 meV per Fe or Ni atom higher. An order that turns over less often, as with two layers up and two down, or unevenly, as with one spin in four, lies closer to parallel spins, at +57 meV per Fe or Ni atom with the full k-points, but isn't counted as the best other state. At least one more order whose period is longer than the shortest in its direction lies closer too, and isn't counted either. The list leaves out further states, from +160 up."]}}